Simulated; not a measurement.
{"formula": "C3H5F5N2O2V2", "space_group": "P2_1", "property": "magnetic ground state among collinear orders", "method": {"name": "r²SCAN+rVV10", "program": "dft", "known_error": "On insulators without a U in our tests, it told rightly whether a magnet has a net moment or is an antiferromagnet in 124 of 135, missed measured ordered moments by 0.4 μB on average, and gave an order to 9 of 22 that really have none. Its competing phases and elements may have used any of our builds. Put on one zero, their energies agreed within 0.13 meV per atom in nine of ten, but about one magnetic run in fifty ended in another state."}, "notes": ["The moments are spins alone, and a site's is that within a sphere whose radius is about 0.4 of its atom's shortest bond.", "A label such as V1 counts that element's sites, in the structure's order.", "Without a U, the gap in r²SCAN+rVV10 of a compound with moments on an open d shell can be several times too narrow."], "caution": "Some of these results are doubtful; see the notes after them.", "structure": {"cell": {"a": 7.009, "b": 17.201, "c": 7.254, "beta": 117.31}, "sites": [["V", "2a", 0.0669, -0.0039, 0.3483], ["V", "2a", 0.1387, 0.6001, 0.4124], ["V", "2a", 0.3381, 0.0976, 0.0751], ["V", "2a", 0.4139, 0.5, 0.1387], ["C", "2a", 0.1098, 0.8627, 0.8176], ["C", "2a", 0.1703, 0.748, 0.9719], ["C", "2a", 0.1804, 0.8139, 0.7142], ["C", "2a", 0.3109, 0.282, 0.7402], ["C", "2a", 0.3834, 0.2865, 0.4739], ["C", "2a", 0.4342, 0.3567, 0.5708], ["O", "2a", 0.0569, 0.9083, 0.2737], ["O", "2a", 0.1291, 0.6889, 0.3474], ["O", "2a", 0.2512, 0.1826, 0.0798], ["O", "2a", 0.327, 0.4142, 0.1284], ["N", "2a", 0.1049, 0.8203, 0.9758], ["N", "2a", 0.2163, 0.7432, 0.8137], ["N", "2a", 0.3083, 0.2413, 0.583], ["N", "2a", 0.3882, 0.352, 0.7348], ["H", "2a", 0.0646, 0.8428, 0.0842], ["H", "2a", 0.0642, 0.923, 0.7926], ["H", "2a", 0.1831, 0.7021, 0.0776], ["H", "2a", 0.204, 0.8228, 0.5792], ["H", "2a", 0.2682, 0.6937, 0.7736], ["H", "2a", 0.2488, 0.186, 0.5473], ["H", "2a", 0.2604, 0.2614, 0.8513], ["H", "2a", 0.3874, 0.2655, 0.3361], ["H", "2a", 0.4112, 0.3968, 0.8347], ["H", "2a", 0.4945, 0.4093, 0.5365], ["F", "2a", 0.061, 0.1095, 0.4679], ["F", "2a", 0.0807, 0.0561, 0.8442], ["F", "2a", 0.1291, 0.4902, 0.534], ["F", "2a", 0.1543, 0.542, 0.9061], ["F", "2a", 0.2733, 0.0414, 0.2713], ["F", "2a", 0.3427, 0.5549, 0.333], ["F", "2a", 0.3014, 0.9848, 0.6281], ["F", "2a", 0.3725, 0.6137, 0.6962], ["F", "2a", 0.4642, 0.9866, 0.0514], ["F", "2a", 0.4613, 0.1123, 0.8893]], "relaxed_in": "r²SCAN+rVV10", "starting_structure": "a measured one from the Crystallography Open Database"}, "values": {"magnetic_order": "ferrimagnetic", "kind_of_order_is_decided_in_this_method": true, "net_moment_μB_per_formula_unit": 0.0, "site_moments_μB": {"V1": 0.71, "V2": 0.72, "V3": -0.71, "V4": -0.71, "O1": -0.11, "O2": -0.12, "O3": 0.12, "O4": 0.12}, "list_of_orders": [{"order": "spins opposed in none of the V1–V2 pairs at 3.25 Å, none of the V3–V4 pairs at 3.27 Å, all of the V2–V3 pairs at 3.57 Å, all of the V1–V4 pairs at 3.59 Å, all of the V1–V3 pairs at 3.73 Å and all of the V1–V2 pairs at 6.85 Å", "energy_meV_per_magnetic_atom": -6.3}, {"order": "the ground state's order (spins opposed in none of the V1–V2 pairs at 3.25 Å, none of the V3–V4 pairs at 3.27 Å, all of the V2–V3 pairs at 3.57 Å, all of the V1–V4 pairs at 3.59 Å, all of the V1–V3 pairs at 3.73 Å and none of the V1–V2 pairs at 6.85 Å)", "energy_meV_per_magnetic_atom": -6.3}, {"order": "spins opposed in all of the V1–V2 pairs at 3.25 Å, all of the V3–V4 pairs at 3.27 Å, all of the V2–V3 pairs at 3.57 Å, all of the V1–V4 pairs at 3.59 Å, all of the V1–V3 pairs at 3.73 Å and all of the V1–V2 pairs at 6.85 Å", "energy_meV_per_magnetic_atom": -5.7}, {"order": "parallel spins", "energy_meV_per_magnetic_atom": 0}]}, "ground_state": {"method": "r²SCAN+rVV10", "program": "dft", "energy_above_hull_meV_per_atom": 121}, "notes_on_the_results": {"notes": ["By their coarse meshes of k-points, the list's energies can be several meV off.", "Its opposed V moments are equal, as in an antiferromagnet, and it counts as ferrimagnetic only because no symmetry relates their sites. Spins are parallel out to 3.27 Å, and opposed in all of the V2–V3 pairs at 3.58 Å and in all of the V1–V4 pairs at 3.59 Å. The pairs that F bridges at over 140° are V–F–V at 3.75 Å (150 to 152°) and 3.84 Å (155 to 158°), all opposed.", "This is the lowest state found from 56 collinear starts. The list's distances and energies, per V, are from rougher runs with fewer k-points, on the structure relaxed from parallel spins. With the two compared states relaxed and with the full k-points, this state lies 7.0 meV per V below parallel spins. The list leaves out further states, from −5.7 up."]}}